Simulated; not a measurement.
{"formula": "MgHfNiPt", "space_group": "F-43m", "property": "optical response and colour of a metal", "method": {"name": "r²SCAN", "program": "dft", "known_error": "In our tests on 21 metals, its reflectance near 633 nm missed the measured one by 4 percentage points in the median, but by 19 to 28 in copper, TiN and AuAl₂, and in an earlier test by 38 in VN."}, "notes": ["The spectrum is that of independent particles, without local fields or spin–orbit coupling. The free electrons' damping isn't calculated, but taken as 0.1 eV. The transitions between bands are smeared by 0.1 eV, and their lifetimes, which would smooth peaks and dips, are left out.", "A reflectance is a flat surface's at normal incidence, and the colour is that of its mirror reflection in daylight. They and ε are means over polarisations. The film is free-standing and has that mean ε, and the sunlight is AM1.5G. The sphere is far smaller than the wavelength, and a value for a range is a mean over photon energy. The dip is the lowest clear local minimum from 390 to 750 nm, and its place is only rough.", "These are the figures of the magnetic order that is given, and can change much with that order. The plasma energy and colour can be far off if the moments are false. Its magnetic order, with its orbitals, has less symmetry than the structure, and so adds to any difference between polarisations. Domains, or warmth, would average that part out.", "The lowest plasmon is taken as the first energy at which ε₁ rises through zero with an ε₂ under 2, or under 5 if that zero is sharp. The strongest peak of energy loss can lie far higher. Over 8 eV ε₁ often grazes zero, so the plasmon can be many eV wide, and another zero could have counted. Its energy hasn't been tested against measurement."], "caution": "The crystal's structure or ground state is in some doubt; see the notes after the results.", "values": {"unscreened_plasma_energy_of_free_electrons_eV": 4.09, "least_unscreened_plasma_energy_over_polarisations_eV": 3.98, "lowest_plasmon_eV": 14.08, "interband_onset_eV": null, "reflectance_percent": {"450 nm": 40, "550 nm": 39, "633 nm": 45, "650 nm": 47}, "permittivity_at_633_nm": {"ε1": -1.9, "ε2": 8.7}, "dip_in_reflectance": {"wavelength_nm": 520, "reflectance_percent": 36}, "interband_ε2": {"0.5 eV": 176, "0.75 eV": 81, "1 eV": 27, "1.25 eV": 12, "1.5 eV": 8.1, "2 eV": 8.5, "3 eV": 10, "5 eV": 9.3}, "plasmonic_quality_−ε1/ε2_at_633_nm": 0.22, "colour_CIELAB": {"L*": 69, "a*": 6, "b*": 0, "C*": 6}, "sunlight_absorbed_by_an_opaque_piece_percent": 39, "daylight_through_a_10_nm_film_percent": 44, "absorption_of_a_small_sphere_in_water_um2_per_um3": {"400 to 700 nm": 22, "700 to 1350 nm": 7.1}, "mean_interband_ε2_from_800_to_2500_nm": 50}, "structure": {"cell": {"a": 6.338}, "sites": [["Mg", "4a", 0, 0, 0], ["Hf", "4b", 0.5, 0.5, 0.5], ["Ni", "4c", 0.25, 0.25, 0.25], ["Pt", "4d", 0.75, 0.75, 0.75]], "relaxed_in": "r²SCAN", "starting_structure": "a calculated one from the Alexandria database"}, "ground_state": {"method": "r²SCAN", "program": "dft", "energy_above_hull_meV_per_atom": 64, "magnetic_order": "antiferromagnetic"}, "notes_on_the_results": {"notes": ["The free electrons' plasma energy is 4.09 eV (4.1 at 45° from b, 4.1 at 35° from a and 4.0 at 55° from a). The mean ε₁ first rises through zero at 0.30 eV, but with an ε₂ of 201 that is too damped to count as a plasmon. The lowest zero that is sharp, or has little loss, is the plasmon at 14.08 eV.", "Up to 8 eV, the mean ε₂ of the transitions between bands has local peaks of 189 at 0.4 eV, 12 at 4.6 eV and 7.9 at 6.8 eV. It is already over 1 at 0.3 eV, the lowest energy that is looked at, so no onset is given. A clear window, in which it stays under 1 just above the plasmon, is looked for only where the plasmon lies under 5 eV.", "At 633 nm, depending on the polarisation, the reflectance runs from 44 to 46%, a contrast of 2 points.", "Between 0.5 and 5 eV, a small sphere of it in water absorbs with its most prominent peak at 1.96 eV, where its cross-section for each volume is 23 μm² per μm³ and ε is −1.5 + 8.5i for the polarisation that absorbs most. By 5 eV that cross-section has risen further, to 57. The sphere's plasmon needs ε₁ near −3.5 and a small ε₂.", "From 0.35 eV to 0.45 eV, ε₁ is negative for one polarisation and positive for another, and that is the widest of several such stretches. But to count as hyperbolic it has to be larger in size than ε₂ in both, and no such range is 0.05 eV wide. Within that stretch it comes nearest at 0.41 eV, where ε is −24 + 218i at 42° from b and 21 + 200i at 55° from a.", "The remaining notes are on the crystal's structure and ground state.", "Only some starts reach its moments, and DFT often gives such a metal moments that the real one lacks, so this one's may not be real."]}, "run_times": {"this_property": ["r²SCAN single point with independent-particle optics (8 atoms, 1,728 k-points, 142 bands, k·p interpolation between the k-points, spin-polarised): 2.5 min on 16 vCPUs (AMD EPYC)."]}}